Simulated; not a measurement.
{"series": "A molecule breaks one of a surface atom's bonds (the etchant: HF; the proton's relay: NH₃; the surface: α-quartz SiO₂(0001) with 9.7 F per nm²; the site: 1; the atom's end groups at first: F₂; the kind of bond: one to the solid; the earlier steps' gas: HF)", "what_changes": "the number of earlier steps on that atom", "about": "These values are gathered from the members' own records, and the series may have further members that aren't given here. A pair of members is compared in the methods that have both. The methods disagree on it if two put it in opposite orders, each by more than any stated margin, and it's otherwise too close to tell if one is within that margin. Signs are counted likewise. A percentage is null where the mean size is within the margin. Agreement between methods doesn't show that they're right.", "quantities": [{"quantity": "the barrier from the lowest earlier minimum on the surface to the saddle, in eV", "methods_and_checks": ["Plane-wave PAW DFT on slabs in VASP 6.6.1, with no zero-point terms. A learned potential proposed the structures, r²SCAN+rVV10 converged them, and any other method is a single point on those. Where 17 saddles from the same search were set against experiments, mostly for small molecules on silicon and metals, r²SCAN+rVV10's energy from the gas was off by 0.38 eV on average (70% of their mean size), and too low in 16. Against seven measured activation energies of eliminations from silanes, halodisilanes and germanes in the gas, r²SCAN+rVV10 with zero-point terms was off by 0.18 eV on average (8%), and missed our mark on the changes between like reactions (0.28 eV off, or about 100% of their mean size). On those molecules ωB97M-V (7%) and CCSD(T) (5%) met our marks. The highest step of one atom's removal didn't predict the measured activation energies of eight whole etches of Si and SiO₂, and missed our mark. Three of those, all by halogens or their atoms, had a stage for which no path to a stable product was found, and the other five were off by 0.8 eV on average (about 80%). These checks, and any counts of repeated searches, are from calculations in our DFT code, another code. The quickest 26 of 28 steps that were searched afresh in both codes had the same sort of outcome, though in one a search found only a part of the path. Their r²SCAN+rVV10 barriers and other energies differed by a mean 0.018 eV (under 2%), and by at most 0.05 eV but for two reaction energies (0.13 and 0.28 eV), whose searches probably found different products. The other 2 weren't compared. RPBE has no dispersion term, so can put a state that dispersion binds, as it does a large adsorbed molecule, far too high. The methods' agreement is therefore also counted without it. A value “on a cluster” is a hybrid's on the slab, corrected to the named method on a cluster that is cut from it, and so isn't independent of that hybrid's."], "members": [{"member": "0, (*O)₂SiF₂, bond to *O (a back bond)", "note": "Its own record lists a doubt. Its path starts with one bond already parted, for which no saddle was located.", "r²SCAN+rVV10": 0.23, "CCSD(T) on a cluster": 0.26, "HSE06-D3(BJ)": 0.23, "rev-vdW-DF2": 0.22, "RPBE": 0.11, "ωB97M-V on a cluster": 0.28}, {"member": "1, (*O)SiF₃, bond to *O (a back bond)", "note": "Its own record lists a doubt.", "r²SCAN+rVV10": 0.71, "CCSD(T) on a cluster": 0.81, "HSE06-D3(BJ)": 0.79, "rev-vdW-DF2": 0.76, "RPBE": 1.18, "ωB97M-V on a cluster": 0.78}], "agreement": {"margin": 0.03, "all methods but CCSD(T) on a cluster and RPBE and ωB97M-V on a cluster": {"on_each_member's_sign": {"agree": 2, "disagree": 0}, "on_each_pair's_order": {"agree": 1, "disagree": 0}}, "all methods": {"on_each_member's_sign": {"agree": 2, "disagree": 0}, "on_each_pair's_order": {"agree": 1, "disagree": 0}}, "HSE06-D3(BJ) against r²SCAN+rVV10": {"on_each_member's_sign": {"agree": 2, "disagree": 0}, "on_each_pair's_order": {"agree": 1, "disagree": 0}, "mean_difference": 0.04, "mean_absolute_difference_as_percent_of_the_mean_size": 8.5, "mean_absolute_difference_in_changes_between_members_as_percent_of_their_mean_size": 16.7}, "rev-vdW-DF2 against r²SCAN+rVV10": {"on_each_member's_sign": {"agree": 2, "disagree": 0}, "on_each_pair's_order": {"agree": 1, "disagree": 0}, "mean_difference": 0.02, "mean_absolute_difference_as_percent_of_the_mean_size": 6.4, "mean_absolute_difference_in_changes_between_members_as_percent_of_their_mean_size": 12.5}, "CCSD(T) on a cluster against r²SCAN+rVV10": {"on_each_member's_sign": {"agree": 2, "disagree": 0}, "on_each_pair's_order": {"agree": 1, "disagree": 0}, "mean_difference": 0.065, "mean_absolute_difference_as_percent_of_the_mean_size": 13.8, "mean_absolute_difference_in_changes_between_members_as_percent_of_their_mean_size": 14.6}, "RPBE against r²SCAN+rVV10": {"on_each_member's_sign": {"agree": 2, "disagree": 0}, "on_each_pair's_order": {"agree": 1, "disagree": 0}, "mean_difference": 0.175, "mean_absolute_difference_as_percent_of_the_mean_size": 62.8, "mean_absolute_difference_in_changes_between_members_as_percent_of_their_mean_size": 122.9}, "ωB97M-V on a cluster against r²SCAN+rVV10": {"on_each_member's_sign": {"agree": 2, "disagree": 0}, "on_each_pair's_order": {"agree": 1, "disagree": 0}, "mean_difference": 0.06, "mean_absolute_difference_as_percent_of_the_mean_size": 12.8, "mean_absolute_difference_in_changes_between_members_as_percent_of_their_mean_size": 4.2}}}, {"quantity": "the largest rise on the whole way from the reactants to the products, any desorption included, in eV", "methods_and_checks": ["Plane-wave PAW DFT on slabs in VASP 6.6.1, with no zero-point terms. A learned potential proposed the structures, r²SCAN+rVV10 converged them, and any other method is a single point on those. Where 17 saddles from the same search were set against experiments, mostly for small molecules on silicon and metals, r²SCAN+rVV10's energy from the gas was off by 0.38 eV on average (70% of their mean size), and too low in 16. Against seven measured activation energies of eliminations from silanes, halodisilanes and germanes in the gas, r²SCAN+rVV10 with zero-point terms was off by 0.18 eV on average (8%), and missed our mark on the changes between like reactions (0.28 eV off, or about 100% of their mean size). On those molecules ωB97M-V (7%) and CCSD(T) (5%) met our marks. The highest step of one atom's removal didn't predict the measured activation energies of eight whole etches of Si and SiO₂, and missed our mark. Three of those, all by halogens or their atoms, had a stage for which no path to a stable product was found, and the other five were off by 0.8 eV on average (about 80%). These checks, and any counts of repeated searches, are from calculations in our DFT code, another code. The quickest 26 of 28 steps that were searched afresh in both codes had the same sort of outcome, though in one a search found only a part of the path. Their r²SCAN+rVV10 barriers and other energies differed by a mean 0.018 eV (under 2%), and by at most 0.05 eV but for two reaction energies (0.13 and 0.28 eV), whose searches probably found different products. The other 2 weren't compared. RPBE has no dispersion term, so can put a state that dispersion binds, as it does a large adsorbed molecule, far too high. The methods' agreement is therefore also counted without it. A value “on a cluster” is a hybrid's on the slab, corrected to the named method on a cluster that is cut from it, and so isn't independent of that hybrid's."], "members": [{"member": "0, (*O)₂SiF₂, bond to *O (a back bond)", "note": "Its own record lists a doubt. Its path starts with one bond already parted, for which no saddle was located. It includes the relay's own desorption. In r²SCAN+rVV10 its surface after the step lies 0.32 eV above the lowest product found, so a better way to the gas may need up to that much less.", "r²SCAN+rVV10": 0.93, "CCSD(T) on a cluster": 0.68, "HSE06-D3(BJ)": 0.8, "rev-vdW-DF2": 0.86, "RPBE": 0.29, "ωB97M-V on a cluster": 0.77}, {"member": "1, (*O)SiF₃, bond to *O (a back bond)", "note": "Its own record lists a doubt. It includes the relay's own desorption.", "r²SCAN+rVV10": 1.33, "CCSD(T) on a cluster": 1.01, "HSE06-D3(BJ)": 1.13, "rev-vdW-DF2": 1.11, "RPBE": 1.18, "ωB97M-V on a cluster": 1.07}], "agreement": {"margin": 0.03, "all methods but CCSD(T) on a cluster and RPBE and ωB97M-V on a cluster": {"on_each_member's_sign": {"agree": 2, "disagree": 0}, "on_each_pair's_order": {"agree": 1, "disagree": 0}}, "all methods": {"on_each_member's_sign": {"agree": 2, "disagree": 0}, "on_each_pair's_order": {"agree": 1, "disagree": 0}}, "HSE06-D3(BJ) against r²SCAN+rVV10": {"on_each_member's_sign": {"agree": 2, "disagree": 0}, "on_each_pair's_order": {"agree": 1, "disagree": 0}, "mean_difference": -0.165, "mean_absolute_difference_as_percent_of_the_mean_size": 14.6, "mean_absolute_difference_in_changes_between_members_as_percent_of_their_mean_size": 17.5}, "rev-vdW-DF2 against r²SCAN+rVV10": {"on_each_member's_sign": {"agree": 2, "disagree": 0}, "on_each_pair's_order": {"agree": 1, "disagree": 0}, "mean_difference": -0.145, "mean_absolute_difference_as_percent_of_the_mean_size": 12.8, "mean_absolute_difference_in_changes_between_members_as_percent_of_their_mean_size": 37.5}, "CCSD(T) on a cluster against r²SCAN+rVV10": {"on_each_member's_sign": {"agree": 2, "disagree": 0}, "on_each_pair's_order": {"agree": 1, "disagree": 0}, "mean_difference": -0.285, "mean_absolute_difference_as_percent_of_the_mean_size": 25.2, "mean_absolute_difference_in_changes_between_members_as_percent_of_their_mean_size": 17.5}, "RPBE against r²SCAN+rVV10": {"on_each_member's_sign": {"agree": 2, "disagree": 0}, "on_each_pair's_order": {"agree": 1, "disagree": 0}, "mean_difference": -0.395, "mean_absolute_difference_as_percent_of_the_mean_size": 35.0, "mean_absolute_difference_in_changes_between_members_as_percent_of_their_mean_size": 122.5}, "ωB97M-V on a cluster against r²SCAN+rVV10": {"on_each_member's_sign": {"agree": 2, "disagree": 0}, "on_each_pair's_order": {"agree": 1, "disagree": 0}, "mean_difference": -0.21, "mean_absolute_difference_as_percent_of_the_mean_size": 18.6, "mean_absolute_difference_in_changes_between_members_as_percent_of_their_mean_size": 25.0}}}, {"quantity": "the saddle's energy from the gas, in eV", "methods_and_checks": ["Plane-wave PAW DFT on slabs in VASP 6.6.1, with no zero-point terms. A learned potential proposed the structures, r²SCAN+rVV10 converged them, and any other method is a single point on those. Where 17 saddles from the same search were set against experiments, mostly for small molecules on silicon and metals, r²SCAN+rVV10's energy from the gas was off by 0.38 eV on average (70% of their mean size), and too low in 16. Against seven measured activation energies of eliminations from silanes, halodisilanes and germanes in the gas, r²SCAN+rVV10 with zero-point terms was off by 0.18 eV on average (8%), and missed our mark on the changes between like reactions (0.28 eV off, or about 100% of their mean size). On those molecules ωB97M-V (7%) and CCSD(T) (5%) met our marks. The highest step of one atom's removal didn't predict the measured activation energies of eight whole etches of Si and SiO₂, and missed our mark. Three of those, all by halogens or their atoms, had a stage for which no path to a stable product was found, and the other five were off by 0.8 eV on average (about 80%). These checks, and any counts of repeated searches, are from calculations in our DFT code, another code. The quickest 26 of 28 steps that were searched afresh in both codes had the same sort of outcome, though in one a search found only a part of the path. Their r²SCAN+rVV10 barriers and other energies differed by a mean 0.018 eV (under 2%), and by at most 0.05 eV but for two reaction energies (0.13 and 0.28 eV), whose searches probably found different products. The other 2 weren't compared. RPBE has no dispersion term, so can put a state that dispersion binds, as it does a large adsorbed molecule, far too high. The methods' agreement is therefore also counted without it. A value “on a cluster” is a hybrid's on the slab, corrected to the named method on a cluster that is cut from it, and so isn't independent of that hybrid's."], "members": [{"member": "0, (*O)₂SiF₂, bond to *O (a back bond)", "note": "Its own record lists a doubt. Its path starts with one bond already parted, for which no saddle was located.", "r²SCAN+rVV10": -0.81, "CCSD(T) on a cluster": -0.39, "HSE06-D3(BJ)": -0.53, "rev-vdW-DF2": -0.63, "RPBE": 0.25, "ωB97M-V on a cluster": -0.51}, {"member": "1, (*O)SiF₃, bond to *O (a back bond)", "note": "Its own record lists a doubt.", "r²SCAN+rVV10": -0.52, "CCSD(T) on a cluster": -0.04, "HSE06-D3(BJ)": -0.19, "rev-vdW-DF2": -0.31, "RPBE": 0.77, "ωB97M-V on a cluster": -0.21}], "agreement": {"margin": 0.03, "all methods but CCSD(T) on a cluster and RPBE and ωB97M-V on a cluster": {"on_each_member's_sign": {"agree": 2, "disagree": 0}, "on_each_pair's_order": {"agree": 1, "disagree": 0}}, "all methods": {"on_each_member's_sign": {"agree": 0, "disagree": 2}, "on_each_pair's_order": {"agree": 1, "disagree": 0}}, "HSE06-D3(BJ) against r²SCAN+rVV10": {"on_each_member's_sign": {"agree": 2, "disagree": 0}, "on_each_pair's_order": {"agree": 1, "disagree": 0}, "mean_difference": 0.305, "mean_absolute_difference_as_percent_of_the_mean_size": 45.9, "mean_absolute_difference_in_changes_between_members_as_percent_of_their_mean_size": 17.2}, "rev-vdW-DF2 against r²SCAN+rVV10": {"on_each_member's_sign": {"agree": 2, "disagree": 0}, "on_each_pair's_order": {"agree": 1, "disagree": 0}, "mean_difference": 0.195, "mean_absolute_difference_as_percent_of_the_mean_size": 29.3, "mean_absolute_difference_in_changes_between_members_as_percent_of_their_mean_size": 10.3}, "CCSD(T) on a cluster against r²SCAN+rVV10": {"on_each_member's_sign": {"agree": 2, "disagree": 0}, "on_each_pair's_order": {"agree": 1, "disagree": 0}, "mean_difference": 0.45, "mean_absolute_difference_as_percent_of_the_mean_size": 67.7, "mean_absolute_difference_in_changes_between_members_as_percent_of_their_mean_size": 20.7}, "RPBE against r²SCAN+rVV10": {"on_each_member's_sign": {"agree": 0, "disagree": 2}, "on_each_pair's_order": {"agree": 1, "disagree": 0}, "mean_difference": 1.18, "mean_absolute_difference_as_percent_of_the_mean_size": 176.7, "mean_absolute_difference_in_changes_between_members_as_percent_of_their_mean_size": 79.3}, "ωB97M-V on a cluster against r²SCAN+rVV10": {"on_each_member's_sign": {"agree": 2, "disagree": 0}, "on_each_pair's_order": {"agree": 1, "disagree": 0}, "mean_difference": 0.305, "mean_absolute_difference_as_percent_of_the_mean_size": 45.9, "mean_absolute_difference_in_changes_between_members_as_percent_of_their_mean_size": 3.4}}}, {"quantity": "the reaction energy, in eV", "methods_and_checks": ["Plane-wave PAW DFT on slabs in VASP 6.6.1, with no zero-point terms. A learned potential proposed the structures, r²SCAN+rVV10 converged them, and any other method is a single point on those. Where 17 saddles from the same search were set against experiments, mostly for small molecules on silicon and metals, r²SCAN+rVV10's energy from the gas was off by 0.38 eV on average (70% of their mean size), and too low in 16. Against seven measured activation energies of eliminations from silanes, halodisilanes and germanes in the gas, r²SCAN+rVV10 with zero-point terms was off by 0.18 eV on average (8%), and missed our mark on the changes between like reactions (0.28 eV off, or about 100% of their mean size). On those molecules ωB97M-V (7%) and CCSD(T) (5%) met our marks. The highest step of one atom's removal didn't predict the measured activation energies of eight whole etches of Si and SiO₂, and missed our mark. Three of those, all by halogens or their atoms, had a stage for which no path to a stable product was found, and the other five were off by 0.8 eV on average (about 80%). These checks, and any counts of repeated searches, are from calculations in our DFT code, another code. The quickest 26 of 28 steps that were searched afresh in both codes had the same sort of outcome, though in one a search found only a part of the path. Their r²SCAN+rVV10 barriers and other energies differed by a mean 0.018 eV (under 2%), and by at most 0.05 eV but for two reaction energies (0.13 and 0.28 eV), whose searches probably found different products. The other 2 weren't compared. RPBE has no dispersion term, so can put a state that dispersion binds, as it does a large adsorbed molecule, far too high. The methods' agreement is therefore also counted without it. A value “on a cluster” is a hybrid's on the slab, corrected to the named method on a cluster that is cut from it, and so isn't independent of that hybrid's."], "members": [{"member": "0, (*O)₂SiF₂, bond to *O (a back bond)", "note": "Its own record lists a doubt. It's to the lowest product found, which is at another bond or site than the path. The path's own is -0.11 eV in r²SCAN+rVV10.", "r²SCAN+rVV10": -0.44, "HSE06-D3(BJ)": -0.28, "rev-vdW-DF2": -0.32, "RPBE": -0.08}, {"member": "1, (*O)SiF₃, bond to *O (a back bond)", "note": "Its own record lists a doubt.", "r²SCAN+rVV10": -0.09, "CCSD(T) on a cluster": -0.09, "HSE06-D3(BJ)": -0.09, "rev-vdW-DF2": -0.19, "RPBE": -0.73, "ωB97M-V on a cluster": -0.08}], "agreement": {"margin": 0.03, "all methods but RPBE and CCSD(T) on a cluster and ωB97M-V on a cluster": {"on_each_member's_sign": {"agree": 2, "disagree": 0}, "on_each_pair's_order": {"agree": 1, "disagree": 0}}, "all methods": {"on_each_member's_sign": {"agree": 2, "disagree": 0}, "on_each_pair's_order": {"agree": 0, "disagree": 1}}, "HSE06-D3(BJ) against r²SCAN+rVV10": {"on_each_member's_sign": {"agree": 2, "disagree": 0}, "on_each_pair's_order": {"agree": 1, "disagree": 0}, "mean_difference": 0.08, "mean_absolute_difference_as_percent_of_the_mean_size": 30.2, "mean_absolute_difference_in_changes_between_members_as_percent_of_their_mean_size": 45.7}, "rev-vdW-DF2 against r²SCAN+rVV10": {"on_each_member's_sign": {"agree": 2, "disagree": 0}, "on_each_pair's_order": {"agree": 1, "disagree": 0}, "mean_difference": 0.01, "mean_absolute_difference_as_percent_of_the_mean_size": 41.5, "mean_absolute_difference_in_changes_between_members_as_percent_of_their_mean_size": 62.9}, "RPBE against r²SCAN+rVV10": {"on_each_member's_sign": {"agree": 2, "disagree": 0}, "on_each_pair's_order": {"agree": 0, "disagree": 1}, "mean_difference": -0.14, "mean_absolute_difference_as_percent_of_the_mean_size": 188.7, "mean_absolute_difference_in_changes_between_members_as_percent_of_their_mean_size": 285.7}}}]}